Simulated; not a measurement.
{"formula": "Zn4SeS3", "space_group": "P-43m", "property": "piezoelectric response", "method": {"name": "r²SCAN, from the Berry phases and stresses of strained cells, the Born charges and the vibrations at Γ, at 0 K", "program": "dft", "known_error": "In our tests of r²SCAN on three crystals like wurtzite, d₃₃ was 2 to 20% from the measured one, and a soft crystal's coefficients, or those whose electrons' and atoms' parts largely cancel, can be much further off."}, "notes": ["The coefficients are the independent ones of one domain, in Voigt's notation, with x along a and y in the plane of a and b. e is for a held strain, and d for a free crystal.", "The remaining notes are on the crystal's structure and ground state.", "The gap in r²SCAN is typically 20 to 30% too narrow, by our tests."], "caution": "Some of these results are doubtful; see the notes after them.", "values": {"largest_longitudinal_e_C_per_m2": 0.1, "largest_longitudinal_d_pC_per_N": 1.1, "largest_shear_d_pC_per_N": 1.9, "size_of_hydrostatic_d_pC_per_N": 0.0, "largest_longitudinal_g_mV_m_per_N": 14.0, "largest_thickness_coupling_k2_percent": 0.1, "largest_shear_thickness_coupling_k2_percent": 0.2, "largest_clamped_film_e31f_C_per_m2": 0.09, "largest_harvesting_figure_GPa": 0.1, "e_C_per_m2": {"e14": -0.09}, "d_pC_per_N": {"d14": -1.9}, "elastic_constants_GPa": {"C11": 103, "C12": 61.1, "C44": 47.5}}, "structure": {"cell": {"a": 5.459}, "sites": [["Zn", "4e", 0.2563, 0.2563, 0.2563], ["Se", "1a", 0, 0, 0], ["S", "3c", 0, 0.5, 0.5]], "relaxed_in": "r²SCAN", "starting_structure": "an ordered model of a disordered alloy, made by putting other elements into a structure from the Materials Project or the Crystallography Open Database and relaxing it with the learned potential PET-OMat"}, "ground_state": {"method": "r²SCAN", "program": "dft", "energy_above_hull_meV_per_atom": 8, "magnetic_order": "none"}, "notes_on_the_results": {"notes": ["The longitudinal e is largest in size along [111], at −0.10 C/m². Of that, +0.77 comes from the electrons with the atoms held, and −0.87 from the atoms' shifts, to which the vibration at 278 cm⁻¹ (73% S and 24% Zn, by kinetic energy) gives −0.51.", "A plate's most nearly longitudinal thickness vibration has a coupling k² of up to 0.1%, with the plate's normal along [111]. Along it, the static permittivity with the cell held is 8.8, and the stiffness against stretching is 138 GPa. A shear thickness vibration's k² is up to 0.2%, with the normal along [110]. Its motion is along (x, y, z) = (0.00, 0.00, 1.00), with an e of 0.09 C/m² in size and a stiffness at zero field of 47.5 GPa. The static permittivity along that normal is 8.8.", "In a film that its substrate holds in the plane, the transverse coefficient e₃₁,f, which is the charge on its faces for a stretch in the plane, is up to 0.09 C/m² in size, with the film's normal along [001]. With that normal, e₃₁,f is −0.09 C/m² for a stretch along (x, y, z) = (0.71, 0.71, 0.00), against +0.09 for one across that. Of the −0.09, +0.67 comes from the electrons with the atoms held, and −0.76 from the atoms' shifts, to which the vibration at 278 cm⁻¹ (73% S and 24% Zn, by kinetic energy) gives −0.44. The harvesting figure e₃₁,f²/ε is up to 0.1 GPa, with the normal along [001], where the film's relative permittivity is 8.8.", "In size, the largest longitudinal d is 1.1 pC/N, along [111]. The largest voltage coefficient g of a plate with electrodes on its faces, which is d over the free crystal's permittivity, both along its normal, is 14.0 mV m/N, along [111]. The largest shear coefficient of any cut is 1.9 pC/N in size, with the field along [001], and the shear in the plane normal to the field. The crystal isn't polar, so an equal pressure on all sides gives no polarisation.", "The electrons' and the atoms' parts largely cancel, so e and the figures that follow from it are rough."]}, "run_times": {"this_property": ["r²SCAN DFPT Γ-point phonons, permittivity and Born charges with their ground state (8 atoms, 5×5×5 k-mesh, 5×5×5 k-mesh for the density and further k-points of its own for the field's response): 19 s on 16 vCPUs (AMD EPYC).", "r²SCAN single point with Berry-phase polarisation, 3 runs (8 atoms, 5×5×5 k-mesh): 13 to 16 s each on 4 vCPUs (AMD EPYC), summing to 44 s.", "Together these used 8.0 vCPU-minutes."]}}